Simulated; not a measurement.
{"formula": "PBr7", "space_group": "Pnma", "property": "relaxed structure and formation energy", "method": {"name": "r²SCAN+rVV10", "program": "dft", "known_error": "On crystals of molecules or chains in our tests, it missed measured formation enthalpies by 0.07 eV per atom and volumes by 3% on average. Its competing phases and elements may have used one too. Put on one zero, their energies agreed within 0.13 meV per atom in nine of ten, but about one magnetic run in fifty ended in another state."}, "notes": ["A learned potential took the relaxation's first steps, and DFT finished it. No distortion of lower symmetry was looked for, except any that an order of spins or orbitals brings, so the crystal may be unstable against one.", "The hull is built from a list of measured and predicted phases of these elements, in the same method. Most of those were relaxed by a learned potential and then loosely by DFT, which in a few left the potential's cell as it was.", "A label such as Br1 counts that element's sites, in the structure's order.", "The gap of a halide in r²SCAN+rVV10 is typically 25 to 35% too narrow, by our tests."], "structure": {"cell": {"a": 9.432, "b": 7.595, "c": 14.328}, "sites": [["P", "4c", 0.1124, 0.25, 0.153], ["Br", "4c", 0.0708, 0.25, 0.3017], ["Br", "4c", 0.065, 0.25, 0.5232], ["Br", "4c", 0.0848, 0.25, 0.7985], ["Br", "4c", 0.3121, 0.25, 0.8766], ["Br", "4c", 0.4137, 0.25, 0.4223], ["Br", "8d", 0.2369, 0.0226, 0.1133]], "relaxed_in": "r²SCAN+rVV10", "before_relaxation": {"source": "a measured one from the Crystallography Open Database", "space_group": "Pnma", "cell": {"a": 9.35, "b": 7.94, "c": 14.69}, "sites": [["P", "4c", 0.1133, 0.25, 0.1477], ["Br", "4c", 0.0761, 0.25, 0.2934], ["Br", "4c", 0.0804, 0.25, 0.5152], ["Br", "4c", 0.0969, 0.25, 0.7966], ["Br", "4c", 0.3182, 0.25, 0.8778], ["Br", "4c", 0.4084, 0.25, 0.4227], ["Br", "8d", 0.2352, 0.0311, 0.1085]]}}, "values": {"formation_energy_eV_per_atom": -0.269, "energy_above_hull_meV_per_atom": 0, "cohesive_energy_eV_per_atom": 2.01, "band_gap_eV": 1.72, "gap_is_direct": true, "least_direct_gap_eV": 1.72, "density_g_per_cm3": 3.82, "volume_Å3_per_atom": 32.07, "magnetic_order": "none", "dimensions_of_bonding": 1, "is_polar": false, "nearest_neighbours_Å": {"P–Br": 2.16, "Br–Br": 2.42}, "neighbours": {"P": "4 Br (3 at 2.16 and 1 at 2.17 Å)", "Br1 and Br5": "1 P at 2.16 to 2.17 Å", "Br2": "3 Br (1 at 2.78 and 2 at 3.07 Å)", "Br3": "1 Br at 2.42 Å", "Br4": "2 Br at 2.42 and 2.78 Å (176° apart)", "Br6": "1 P at 2.16 Å and 1 Br at 3.07 Å (P–Br–Br 168°)"}, "lowest_mixture_of_other_formulas": [{"formula": "PBr5", "space_group": "Pbcm", "share_of_atoms": 0.75, "formation_energy_eV_per_atom": -0.347, "structure_is_from": "the Materials Project"}, {"formula": "Br2", "share_of_atoms": 0.25}], "energy_above_that_mixture_meV_per_atom": -9}, "measured": ["Measured at an unlisted temperature: a = 9.350 Å, b = 7.940 Å and c = 14.690 Å (Breneman and Willett, Acta Crystallographica 23, 467, 1967; COD 2310752). The relaxed volume is 5.9% smaller. In the measured cell, the relaxed fractional coordinates put every atom within 0.19 Å of its measured place.", "Measured: volume 34.08 Å³/atom (diffraction)."], "notes_on_the_results": {"notes": ["Its volume ends 6% smaller than in the measured structure from which it began. The calculation leaves out thermal and zero-point expansion.", "The strongest bonds, judged by their lengths, form chains, and the shortest contact between those is Br–Br at 3.17 Å.", "The formation energy is relative to black P (measured enthalpies usually start from red P or else from white P, which lies higher) and solid Br₂.", "Another structure of this formula, one built by analogy with a form of PICl₆, in space group P-42_1m, made of separate Br₃ and PBr₄ groups, lies 12 meV per atom above the crystal.", "No moments survive from a start with parallel spins.", "The band gap is direct, at Γ. The valence bands are as high at a point near k = (0.17, 0, 0), to within 0.01 eV. Here k is in the reciprocal axes of the conventional cell."]}, "run_times": {"relaxation_and_ground_state": ["The learned potential PET-MAD, first guess at the structure, which DFT may not use (32 atoms): 14 s on 4 vCPUs (AMD EPYC).", "r²SCAN+rVV10 single point (32 atoms, 12 k-points, spin-polarised): 18 s on 16 vCPUs (AMD EPYC).", "r²SCAN+rVV10 relaxation, 2 runs (32 atoms): 13 s (36 k-points, 2 steps) and 31 s (12 k-points, 10 steps) on 16 vCPUs (AMD EPYC).", "r²SCAN+rVV10 single point with band energies, 2 runs (32 atoms, 12 k-points): 11 s (bands at 4 k-points) and 17 s (bands at 28 k-points) on 16 vCPUs (AMD EPYC).", "Together these used 25 vCPU-minutes."]}}